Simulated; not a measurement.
{"material": "amorphous Ge₃₃Te₃₉Se₂₈", "family": "infrared chalcogenide glasses", "design": {"base": "Ge", "second": "Te", "second_percent": 39, "third": "Se", "third_percent": 28, "fourth": null, "fourth_percent": 0}, "nominal_atomic_percent": {"Ge": 33.0, "Se": 28.0, "Te": 39.0}, "method": "One cell of this glass, which learned potentials quenched from the melt and DFT then relaxed. One cell's values scatter about the glass's. The melts were cooled under a load, which was chosen to bring six trial glasses near their measured densities. So fast a quench leaves more disorder than a real glass has, and the composition may really crystallise or unmix. VASP then calculated the cells in r²SCAN+rVV10 at one k-point, without spin. A cell counts as relaxed if no force is over 0.15 eV/Å. A learned potential proposes how the ions follow a strain or a field, and directions in which it slides are pinned. That can leave one cell's modulus a fifth too high. The moduli are Voigt's averages, an upper bound. Neighbours are counted within 0.4 Å of the sum of their covalent radii but not across four-membered rings, and their means are over the atoms. The mean bond length averages each kind of bond's median. The formation energy is from the elements' crystals and molecules, whose runs had their own cutoff and k-meshes, with no correction. The electrons' responses are plain r²SCAN's. The spectrum is of independent electrons on a finer mesh, with the empty bands raised by HSE06's shift. Tauc's line is fitted where α is 100,000 to 400,000 per cm. The index is at 1550 nm, from that spectrum alone. The index leaves out the defects' absorption, below the Tauc gap or under 0.25 eV in r²SCAN. A nearly gapless cell's index can be a fifth from the others'.", "check_against_measurements": {"summary": "Against measurements on chalcogenide films and glasses, this method's mean error, and its root-mean-square error in a change, were: density 3% low and 4% (32 cases, and 1 with no value); Young's modulus 14% low and 20% (32 cases); index 7% high and 11% (18 cases); dielectric constant κ 4% high and 24% (8 cases, and 2 with no value); Tauc gap 22% low and 29% (27 cases). Over amorphous materials of all sorts, they were 1% high and 2% for 50 bond lengths, and 1% high and 13% for 53 coordination numbers. Between like materials the Tauc gap did no better than predicting no change. There were too few cases to judge dielectric constant κ. No formation energy or thermal conductivity was compared.", "properties": {"density": {"bar": "met", "least_change_taken_as_resolved": "10%"}, "Young's modulus": {"bar": "missed, with an error in a change of 20%, against a bar of 13% and 44% for predicting no change", "least_change_taken_as_resolved": "22%"}, "refractive index": {"bar": "missed, with an error in a change of 11%, against a bar of 3.5% and 22% for predicting no change", "least_change_taken_as_resolved": "13%"}, "mean bond length": {"bar": "missed, with an error in a change of 2.7% among films, against a bar of 2% and 22% for predicting no change", "least_change_taken_as_resolved": "4%"}, "mean coordination number": {"bar": "missed, with an error in a change of 13% (15% among films), against a bar of 10% and 69% for predicting no change", "least_change_taken_as_resolved": "17%"}}, "failed": {"Tauc gap, between like materials": "an error in a change of 29%, against a bar of 9% and 24% for predicting no change"}}, "atoms_in_the_cell": {"Ge": 33, "Se": 28, "Te": 39}, "density_g_per_cm3": 4.989, "youngs_modulus_gpa": 24.26, "mean_coordination": 2.72, "mean_bond_length_angstrom": 2.552, "formation_energy_ev_per_atom": -0.046, "static_dielectric_constant": 18.266, "refractive_index": 3.61, "tauc_gap_ev": 0.939, "bulk_modulus_gpa": 16.251, "shear_modulus_gpa": 9.695, "electronic_dielectric_constant": 11.303, "hse06_gap_between_levels_at_gamma_ev": 0.89, "failures": [], "structure_from_the_learned_potential": {"cubic_cell_side_angstrom": 14.696, "positions_angstrom": {"Ge": [[3.912, 5.745, 2.064], [2.877, 5.213, 5.747], [11.293, 12.824, 7.752], [2.435, 3.146, 8.018], [2.739, 2.46, 11.83], [1.322, 13.594, 13.58], [6.14, 6.576, 11.251], [0.519, 2.209, 13.211], [9.714, 3.4, 14.015], [3.341, 4.225, 10.126], [2.033, 9.036, 1.518], [7.934, 8.822, 6.26], [2.476, 8.586, 5.25], [1.631, 12.097, 4.588], [7.812, 12.217, 0.3], [5.272, 1.189, 8.802], [14.123, 11.702, 5.662], [5.308, 13.724, 5.48], [1.781, 11.365, 2.202], [7.56, 13.311, 8.904], [13.34, 8.193, 10.38], [6.989, 9.455, 9.257], [12.144, 4.097, 9.294], [8.34, 6.063, 3.287], [6.384, 4.736, 14.385], [0.822, 2.934, 4.64], [13.567, 8.436, 3.276], [7.632, 13.943, 3.442], [9.184, 7.199, 13.856], [4.28, 11.081, 14.144], [10.407, 0.352, 1.066], [11.886, 3.95, 5.439], [0.612, 5.529, 11.926]], "Se": [[0.048, 14.467, 11.844], [0.813, 4.509, 6.795], [6.074, 10.05, 7.167], [4.72, 5.636, 12.949], [5.228, 8.73, 10.714], [9.219, 2.408, 1.418], [6.457, 11.379, 13.226], [3.098, 10.773, 5.919], [10.816, 5.528, 14.272], [7.68, 3.538, 12.812], [6.57, 0.945, 4.772], [3.787, 7.181, 6.658], [11.18, 10.432, 7.417], [4.162, 3.313, 6.332], [3.222, 0.521, 10.248], [6.657, 12.032, 4.489], [8.118, 11.361, 10.17], [6.754, 14.154, 1.255], [8.503, 6.933, 11.579], [13.825, 7.257, 12.487], [6.891, 7.692, 4.466], [2.288, 6.352, 10.433], [5.265, 13.406, 7.935], [13.319, 3.353, 3.642], [1.947, 5.108, 3.541], [3.629, 8.293, 3.148], [0.022, 7.853, 1.283], [12.82, 2.845, 7.353]], "Te": [[8.632, 10.182, 1.801], [4.045, 12.387, 1.663], [12.797, 10.924, 3.485], [14.34, 3.43, 10.639], [8.642, 7.612, 8.471], [14.383, 14.56, 2.525], [11.485, 6.904, 2.784], [2.787, 12.017, 12.239], [2.35, 0.884, 0.332], [11.36, 9.727, 11.03], [13.044, 14.018, 6.157], [11.272, 6.59, 5.508], [13.059, 12.04, 11.535], [9.156, 14.091, 7.013], [8.685, 3.932, 7.423], [3.51, 8.577, 14.172], [5.923, 4.701, 3.64], [12.565, 6.543, 8.529], [9.601, 2.726, 5.149], [4.589, 1.334, 13.369], [9.901, 10.207, 5.235], [10.225, 13.938, 3.421], [12.781, 1.172, 0.292], [14.499, 12.387, 0.762], [5.271, 3.074, 1.402], [14.486, 11.588, 8.348], [11.292, 1.953, 12.619], [0.81, 9.259, 9.272], [7.181, 7.016, 0.875], [1.518, 0.731, 8.336], [10.223, 9.597, 14.196], [2.92, 14.36, 4.582], [7.176, 0.545, 10.604], [5.748, 4.846, 9.315], [14.667, 7.906, 5.586], [1.526, 4.682, 14.163], [11.329, 13.707, 10.218], [9.812, 2.906, 9.767], [9.787, 13.393, 13.806]]}}, "structure_relaxed_by_dft": {"cubic_cell_side_angstrom": 14.721, "positions_angstrom": {"Ge": [[3.936, 5.685, 2.153], [2.835, 5.275, 5.802], [11.636, 12.902, 7.747], [2.338, 3.309, 8.224], [2.523, 3.036, 12.319], [1.666, 13.578, 13.421], [6.141, 6.715, 11.401], [0.234, 1.93, 12.846], [9.58, 3.381, 13.986], [3.234, 4.43, 10.317], [1.933, 8.94, 1.47], [8.258, 8.856, 6.363], [2.451, 8.659, 5.087], [1.47, 12.143, 4.698], [7.781, 12.007, 0.343], [5.393, 1.191, 8.426], [13.987, 11.369, 5.827], [5.39, 13.642, 5.357], [1.683, 11.225, 2.304], [7.664, 13.32, 8.755], [13.297, 8.467, 10.453], [7.036, 9.591, 9.316], [11.913, 4.208, 9.516], [8.395, 5.892, 3.443], [6.303, 4.793, 14.461], [0.84, 2.838, 4.916], [13.471, 8.44, 3.111], [7.694, 13.877, 3.312], [9.116, 7.217, 14.086], [4.289, 11.03, 14.073], [10.341, 0.21, 0.85], [11.938, 3.876, 5.587], [0.494, 5.685, 11.96]], "Se": [[0.401, 14.474, 11.62], [0.748, 4.624, 6.864], [6.314, 10.093, 7.123], [4.71, 6.053, 13.199], [5.235, 8.823, 10.707], [9.151, 2.263, 1.319], [6.59, 10.538, 13.581], [3.196, 10.789, 5.753], [10.691, 5.46, 14.452], [7.551, 3.675, 12.788], [6.643, 0.845, 4.66], [3.714, 7.3, 6.581], [11.589, 10.48, 7.387], [4.144, 3.442, 6.563], [3.529, 0.827, 10.03], [6.784, 11.953, 4.411], [7.621, 11.644, 10.431], [6.682, 13.994, 1.173], [8.506, 7.049, 11.747], [13.681, 7.364, 12.541], [7.075, 7.473, 4.839], [2.152, 6.566, 10.49], [5.364, 13.367, 7.796], [13.39, 3.185, 3.839], [1.977, 5.007, 3.602], [3.697, 8.224, 3.005], [0.068, 7.505, 1.355], [12.736, 2.88, 7.591]], "Te": [[8.62, 10.114, 2.081], [4.028, 12.09, 1.682], [12.87, 10.927, 2.856], [14.358, 3.555, 10.584], [8.951, 7.929, 8.731], [14.436, 14.308, 1.983], [11.418, 6.782, 2.934], [3.704, 12.631, 12.135], [2.273, 0.846, 0.372], [11.278, 9.907, 11.257], [13.225, 13.979, 5.969], [11.494, 6.508, 5.685], [12.863, 12.155, 11.721], [9.35, 13.924, 6.908], [8.535, 3.923, 7.354], [2.596, 9.079, 13.708], [5.951, 4.564, 3.715], [12.705, 6.63, 8.666], [9.622, 2.727, 5.15], [4.491, 1.681, 13.412], [10.246, 10.18, 5.225], [10.282, 13.881, 3.251], [12.715, 1.022, 0.004], [0.045, 12.046, 0.344], [5.236, 2.991, 1.349], [0.034, 12.003, 8.413], [11.053, 1.924, 12.473], [0.77, 9.611, 9.598], [7.15, 6.94, 1.11], [1.583, 0.845, 8.345], [10.463, 9.372, 0.181], [3.042, 14.314, 4.526], [7.251, 0.658, 10.38], [5.679, 4.984, 9.489], [14.633, 7.947, 5.441], [1.563, 4.779, 14.14], [11.379, 13.851, 10.168], [9.457, 2.701, 9.686], [9.551, 13.263, 13.674]]}}, "run_times": ["melt and quench on a learned NEP in LAMMPS, and an anneal on PET-MAD-S 1.6, 6 runs (100 atoms): 1,094 to 1,118 s each on 4 vCPUs (AMD EPYC).", "r²SCAN+rVV10 relaxation in VASP, 6 runs (100 atoms): 596 to 2,468 s each on 16 vCPUs (AMD EPYC, Intel Xeon).", "r²SCAN response to a field in VASP, 4 runs (100 atoms): 1,663 to 2,932 s each on 16 vCPUs (AMD EPYC, Intel Xeon).", "r²SCAN+rVV10 force constants in VASP, 4 runs (100 atoms): 539 to 876 s each on 16 vCPUs (AMD EPYC, Intel Xeon).", "r²SCAN+rVV10 elastic constants in VASP, 6 runs (100 atoms): 649 to 1,401 s each on 16 vCPUs (AMD EPYC, Intel Xeon).", "HSE06 levels in VASP, 4 runs (100 atoms): 177 to 285 s each on 16 vCPUs (AMD EPYC, Intel Xeon).", "r²SCAN optical spectrum in VASP, 4 runs (100 atoms): 636 to 922 s each on 16 vCPUs (AMD EPYC)."]}